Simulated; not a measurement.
{"formula": "Ba2Zr2O5", "space_group": "Imma", "property": "plasma frequency and Fermi velocity", "method": {"name": "r²SCAN", "program": "The DFT code and BoltzTraP2 26.3.1", "known_error": "In our tests on 28 metals, its plasma frequencies missed the measured ones by 13% in the median and were mostly too high, most of all in the magnets Fe and FeSn, at 1.7 and 2.6 times the measured."}, "notes": ["BoltzTraP2 interpolated the bands from 12926 irreducible k-points. The sums over the Fermi surface are at 300 K, without spin–orbit coupling. The plasma frequency is Drude's, unscreened. All electrons are taken to have one mean free path λ, which isn't calculated. Correlations that make electrons heavier are left out."], "caution": "Some of these results are doubtful; see the notes after them.", "structure": {"cell": {"a": 5.988, "b": 16.837, "c": 5.939}, "sites": [["Ba", "8h", 0, 0.1221, 0.5003], ["Zr", "4a", 0, 0, 0], ["Zr", "4e", 0, 0.25, 0.0104], ["O", "4c", 0.25, 0.25, 0.25], ["O", "8g", 0.25, 0, 0.25], ["O", "8h", 0, 0.126, 0.9953]], "relaxed_in": "r²SCAN", "starting_structure": "a calculated one from the Open Quantum Materials Database"}, "values": {"plasma_frequency_eV": 0.45, "rms_fermi_velocity_1e5_m_per_s": 2.24, "resistivity_times_mean_free_path_1e-16_ohm_m2": 573, "lowest_plasma_frequency_eV": 0.09, "highest_plasma_frequency_eV": 0.62, "resistivity_times_mean_free_path_along_best_axis_1e-16_ohm_m2": 332, "resistivity_times_mean_free_path_along_worst_axis_1e-16_ohm_m2": null}, "ground_state": {"method": "r²SCAN", "program": "dft", "energy_above_hull_meV_per_atom": 102, "magnetic_order": "none"}, "notes_on_the_results": {"notes": ["The plasma frequency is 0.62 eV along c, 0.48 along a and 0.09 along b, with a root mean square of 0.45. On their own k-mesh, these sums have 0.026 states per eV and atom at the Fermi level.", "The resistivity times λ is 332 × 10⁻¹⁶ Ω m² along c, 469 along a and 11000 along b, with a harmonic mean of 573. A product of over 999 isn't given as a value, since it is only rough, and the k-mesh's noise can make it far too low.", "A plasma frequency under 0.2 eV may be mostly the k-mesh's noise.", "In this method it has few carriers, whose number rests on a slight overlap of the bands, so these figures are only rough.", "The remaining notes are on the crystal's structure and ground state.", "The ground state's bands, in r²SCAN, touch or overlap only slightly, and that functional can close a real gap."]}, "run_times": {"this_property": ["r²SCAN single point with band energies, 22 runs (18 atoms, 147 k-points): from 11 s (bands at 48 k-points) to 2.3 min (bands at 1,846 k-points) on 16 vCPUs, summing to 22 min.", "BoltzTraP2, band interpolation and Boltzmann transport, 5 runs (18 atoms, 6 bands): from 2 s (48 irreducible k-points) to 22 s (2,155 irreducible k-points) on 4 vCPUs (AMD EPYC), summing to 34 s.", "BoltzTraP2, band interpolation and Boltzmann transport, 2 runs (18 atoms, 6 bands): 2.9 min (5,836 irreducible k-points) and 9.7 min (12,926 irreducible k-points) on 32 vCPUs.", "Together these used 13 vCPU-hours."]}}